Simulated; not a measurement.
{"formula": "TaPd5", "space_group": "Cmmm", "property": "plasma frequency and Fermi velocity", "method": {"name": "r²SCAN", "program": "The DFT code and BoltzTraP2 26.3.1", "known_error": "In our tests on 28 metals, its plasma frequencies missed the measured ones by 13% in the median and were mostly too high, most of all in the magnets Fe and FeSn, at 1.7 and 2.6 times the measured."}, "notes": ["BoltzTraP2 interpolated the bands from 961 irreducible k-points. The sums over the Fermi surface are at 300 K, without spin–orbit coupling. The plasma frequency is Drude's, unscreened. All electrons are taken to have one mean free path λ, which isn't calculated. Correlations that make electrons heavier are left out."], "structure": {"cell": {"a": 3.951, "b": 11.634, "c": 3.96}, "sites": [["Ta", "2a", 0, 0, 0], ["Pd", "2c", 0.5, 0, 0.5], ["Pd", "4i", 0, 0.3407, 0], ["Pd", "4j", 0, 0.1637, 0.5]], "relaxed_in": "r²SCAN", "starting_structure": "a calculated one from the Alexandria database"}, "values": {"plasma_frequency_eV": 3.88, "rms_fermi_velocity_1e5_m_per_s": 4.23, "resistivity_times_mean_free_path_1e-16_ohm_m2": 16.2, "lowest_plasma_frequency_eV": 2.99, "highest_plasma_frequency_eV": 4.27, "resistivity_times_mean_free_path_along_best_axis_1e-16_ohm_m2": 13.6, "resistivity_times_mean_free_path_along_worst_axis_1e-16_ohm_m2": 26.3}, "ground_state": {"method": "r²SCAN", "program": "dft", "energy_above_hull_meV_per_atom": 0, "magnetic_order": "none"}, "notes_on_the_results": {"notes": ["The plasma frequency is 4.27 eV along a, 4.24 along c and 2.99 along b, with a root mean square of 3.88.", "The resistivity times λ is 13.6 × 10⁻¹⁶ Ω m² along a, 13.6 along c and 26.3 along b, with a harmonic mean of 16.2."]}, "run_times": {"this_property": ["r²SCAN single point with band energies, 3 runs (6 atoms, 480 k-points): from 18 s (bands at 149 k-points) to 20 s (bands at 320 k-points) on 4 vCPUs (AMD EPYC), summing to 56 s.", "r²SCAN single point with band energies, 2 runs (6 atoms, 480 k-points): 8 s (bands at 375 k-points) and 9 s (bands at 961 k-points) on 16 vCPUs (AMD EPYC).", "BoltzTraP2, band interpolation and Boltzmann transport, 3 runs (6 atoms, 6 bands): from 10 s (149 irreducible k-points) to 12 s (375 irreducible k-points) on 4 vCPUs (AMD EPYC), summing to 33 s.", "Together these used 10 vCPU-minutes."]}}